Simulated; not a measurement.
{"formula": "CuSCN", "space_group": "Pbca", "property": "relaxed structure and ground state", "method": {"name": "PBEsol", "program": "dft", "in_general": "The crystal is relaxed with density functional theory in a plane-wave PAW code, using PBEsol, a GGA functional, with spin. DFT starts from a learned potential's guess (PET-MAD or PET-OMat) where that lies near the starting structure, and from the starting structure too where the guess goes far. A few collinear magnetic orders are tried wherever a moment survives, and the relaxation keeps the starting symmetry unless such an order lowers it. All this is at 0 K, for perfectly ordered crystals, without zero-point energy, spin–orbit coupling, a Hubbard U or long-range dispersion forces."}, "values": {"volume_Å3_per_atom": 15.73, "density_g_per_cm3": 3.21, "formation_energy_eV_per_atom": 0.182, "band_gap_eV": 2.23, "least_direct_gap_eV": 2.31, "magnetic_order": "none"}, "structure": {"cell": {"a": 6.51, "b": 10.923, "c": 7.081}, "sites": [["Cu", "8c", 0.1414, 0.1865, 0.1531], ["C", "8c", 0.1385, 0.5752, 0.7944], ["N", "8c", 0.1203, 0.0236, 0.2322], ["S", "8c", 0.1701, 0.7158, 0.8809]], "relaxed_in": "PBEsol", "starting_structure": "a calculated one from the Materials Project", "before_relaxation": {"space_group": "Pbca", "cell": {"a": 6.659, "b": 11.005, "c": 7.223}, "sites": [["Cu", "8c", 0.1363, 0.1841, 0.1561], ["C", "8c", 0.1397, 0.5782, 0.7954], ["N", "8c", 0.118, 0.0194, 0.2319], ["S", "8c", 0.1738, 0.7165, 0.8825]]}}, "notes_on_the_results": {"notes": ["Relaxed CuSCN: space group Pbca, 32 atoms in the primitive cell, 15.73 Å³ per atom, 3.21 g/cm³", "Neighbours: Cu has 1 N at 1.87 Å and 3 S (1 at 2.29, 1 at 2.30 and 1 at 2.31 Å) [CuNS₃ tetrahedron, angles 104 to 115°]. C has 1 N at 1.17 Å and 1 S at 1.67 Å (N–C–S 179°). N has 1 C at 1.17 Å and 1 Cu at 1.87 Å (C–N–Cu 169°). S has 1 C at 1.67 Å and 3 Cu (1 at 2.29, 1 at 2.30 and 1 at 2.31 Å). The shortest Cu–Cu distance is 3.53 Å.", "Formation energy: 0.182 eV per atom, from fcc Cu (space group Fm-3m), graphite (space group P6_3/mmc), N₂ molecules and orthorhombic S₈ (space group Fddd).", "Magnetism: no moments survive from a start with parallel spins.", "Band gap (PBEsol): 2.23 eV, indirect, from Γ to a point near k = (0, 0.5, 0.41). The least direct gap is 2.31 eV, at Γ. Here k is in the reciprocal axes of the conventional cell."]}, "run_times": {"this_calculation": ["The learned potential PET-MAD, first guess at the structure, which DFT may not use (32 atoms): 11 s on 4 vCPUs (Intel Xeon).", "PBEsol single point, 2 runs (32 atoms): 36 s (24 k-points, spin-polarised) and 40 s (72 k-points) on 4 vCPUs (AMD EPYC).", "PBEsol relaxation (32 atoms, 24 k-points, 6 steps): 9 s on 16 vCPUs (AMD EPYC).", "PBEsol single point with band energies (32 atoms, 24 k-points, bands at 45 k-points): 14 s on 16 vCPUs (AMD EPYC).", "PBEsol single point with band energies, 2 runs (32 atoms, 24 k-points): 25 s (bands at 16 k-points) and 35 s (bands at 14 k-points) on 4 vCPUs (AMD EPYC).", "Together these used 16 vCPU-minutes."]}}